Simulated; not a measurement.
{"material": "amorphous Mg₀.₆Al₀.₄O₁.₂ on monolayer MoS₂", "family": "amorphous insulators on monolayer channels", "design": {"channel": "MoS2", "host": "Mg", "guest": "Al", "share": 0.4, "nitrogen": 0}, "what": "one periodic stack of amorphous Mg₀.₆Al₀.₄O₁.₂ and monolayer MoS₂, with two interfaces", "formula": "Al26Mg39Mo12H8O82S24", "method": "A stack is periodic, with one perfect trigonal prismatic sheet of 12 formula units between the two faces of a film of the insulator. The film was melted and quenched alone by the learned potential PET-MAD, with every mass set to 25 u, and four hydrogens on each face, which extra anions balance (two H₂O in an oxide). Restraints kept it within 21 Å, the anions apart, and each hydrogen on an anion near its face. That potential, with D3's dispersion, laid the sheet on the film and set the stack's height. Then r²SCAN+rVV10 relaxed its atoms for up to about eight steps at Γ, and r²SCAN at one other k-point lined up the sheet and the film's middle by the potentials at their atoms. The insulator's edges are medians over 6 cells of the glass alone, which PET-MAD quenched and r²SCAN relaxed. They are from PBE0 with 1/ε∞ of exact exchange, in one snapshot of PET-MAD's zero-point and 300 K vibrations. The sheet is cut from the 2H crystal, as r²SCAN+rVV10 relaxes that. Its edges are the free sheet's in HSE06, each moved as spin–orbit coupling moves r²SCAN's. The code is our DFT code, but for the crystal, the spin–orbit shifts and the glass's ε∞, which are VASP's.", "check_against_measurements": {"summary": "This method failed its check, against 20 barriers for holes by photoemission on MoS₂ and WS₂ of one or more layers. A change of insulator was 1.31 eV off (root mean square), where 0.5 was allowed and predicting no change gives 1.28. The values were 1.0 eV off, and the worst, one each of TiO₂ and ZnO, 2.5 eV. Three changes of channel on silica were 0.95 eV off, against 0.57. Six conduction edges by internal photoemission were from 0.4 eV too low to 1.4 eV too high. These figures are from before hydrogen was tethered to the anions in the melt. The channel's gap, which the barrier for electrons subtracts, is unchecked, as are the density, the permittivity and the bonds.", "properties": {}}, "caveats": ["The barriers rest on the dipoles of the film's faces, which the potential and the assumed amount of hydrogen set, and the standard errors leave that out. The potential feels no long-range field, and nothing keeps a film unpolarised. So a stack's barriers are for the film's middle, between faces whose own can differ by 2 eV. An insulator that is grown on a sheet may meet it quite differently, and its screening of the sheet's gap isn't included.", "A stack has a gap if r²SCAN gives it over 0.3 eV at its one k-point. The others are averaged in, and the mean is unsound if they are the majority.", "By our own rule, a cell is partly crystallised if its cations' strongest Bragg peak is over half a perfect crystal's. Glassy ones have 0.15 to 0.4 of it, and some lie between.", "The hybrid's gaps of these glasses can miss those of real films by about 2 eV either way. Silica's is 9.9 eV against a measured 8.9 (Afanas'ev and Stesmans, 2000).", "The quick quench leaves defects in some films, such as molecules of water, or silicon with under four anions."], "this_stack": {"electron_barrier_ev": 2.888, "hole_barrier_ev": 1.423, "r2scan_gap_at_one_k_point_ev": 1.402}, "mean_of_all_stacks": {"electron_barrier_ev": 2.762, "hole_barrier_ev": 1.548, "percent_with_a_gap": 100.0}, "partly_crystallised": false, "strongest_bragg_peak_of_the_cations": 0.171, "closest_pair_across_without_hydrogen": {"atoms": "S–O", "angstrom": 3.06}, "hydrogens_on_no_anion": 0, "oxygens_with_two_or_more_hydrogens": 0, "quench_ps": 15.9, "structure_from_learned_potential": {"lattice_angstrom": [[11.0, 0.0, 0.0], [-5.5, 9.526, 0.0], [0.0, 0.0, 25.453]], "sites_fractional": [["Mo", 0.1785, 0.6635, 0.0521], ["S", 0.8433, 0.3278, 0.9917], ["S", 0.8446, 0.3305, 0.1142], ["Mo", 0.344, 0.9958, 0.0536], ["S", 0.0106, 0.6627, 0.991], ["S", 0.0114, 0.6632, 0.1112], ["Mo", 0.1774, 0.1617, 0.0537], ["S", 0.8442, 0.8301, 0.991], ["S", 0.844, 0.8287, 0.1133], ["Mo", 0.3433, 0.4946, 0.0527], ["S", 0.0117, 0.1635, 0.9923], ["S", 0.0097, 0.1626, 0.1142], ["Mo", 0.5106, 0.8303, 0.0524], ["S", 0.1763, 0.4957, 0.9921], ["S", 0.1771, 0.4968, 0.1137], ["Mo", 0.5127, 0.3291, 0.0542], ["S", 0.1791, 0.9972, 0.9919], ["S", 0.1759, 0.9946, 0.1144], ["Mo", 0.679, 0.6621, 0.052], ["S", 0.3467, 0.3269, 0.9935], ["S", 0.3443, 0.3298, 0.1148], ["Mo", 0.844, 0.9955, 0.0528], ["S", 0.5102, 0.662, 0.9913], ["S", 0.5117, 0.6626, 0.1117], ["Mo", 0.6781, 0.1628, 0.0536], ["S", 0.3446, 0.8312, 0.9915], ["S", 0.3438, 0.8284, 0.1139], ["Mo", 0.8431, 0.4948, 0.0522], ["S", 0.5113, 0.1624, 0.9931], ["S", 0.5114, 0.1621, 0.115], ["Mo", 0.0106, 0.8301, 0.052], ["S", 0.6761, 0.4939, 0.9915], ["S", 0.6796, 0.498, 0.114], ["Mo", 0.0098, 0.3293, 0.0531], ["S", 0.6782, 0.9973, 0.9919], ["S", 0.6775, 0.9954, 0.1141], ["O", 0.3963, 0.2382, 0.6216], ["Mg", 0.9132, 0.096, 0.5357], ["Mg", 0.514, 0.3756, 0.7347], ["Mg", 0.9661, 0.3695, 0.4686], ["Mg", 0.1862, 0.0927, 0.2736], ["O", 0.0024, 0.7624, 0.4448], ["O", 0.2123, 0.9362, 0.2535], ["O", 0.1986, 0.7449, 0.4934], ["Al", 0.2287, 0.3603, 0.7489], ["O", 0.2025, 0.9465, 0.7756], ["Mg", 0.6934, 0.8581, 0.3764], ["O", 0.5639, 0.9393, 0.6576], ["Mg", 0.0946, 0.0394, 0.7981], ["O", 0.7427, 0.0181, 0.2913], ["O", 0.5399, 0.4856, 0.8024], ["Mg", 0.4731, 0.8765, 0.4199], ["Mg", 0.8033, 0.3423, 0.5621], ["Al", 0.6336, 0.6376, 0.4482], ["Mg", 0.9059, 0.206, 0.7617], ["O", 0.318, 0.0572, 0.5386], ["O", 0.7328, 0.7017, 0.3858], ["Mg", 0.6055, 0.324, 0.458], ["O", 0.3443, 0.801, 0.2855], ["O", 0.9296, 0.5231, 0.5201], ["O", 0.7849, 0.4734, 0.8368], ["O", 0.5428, 0.1131, 0.31], ["Al", 0.7198, 0.1082, 0.4538], ["O", 0.4892, 0.2529, 0.867], ["O", 0.9479, 0.2851, 0.5537], ["O", 0.1766, 0.5436, 0.5838], ["O", 0.3063, 0.117, 0.3423], ["O", 0.6169, 0.181, 0.583], ["O", 0.7587, 0.6471, 0.6194], ["Mg", 0.3981, 0.3562, 0.8506], ["O", 0.1093, 0.2633, 0.6252], ["O", 0.1242, 0.0444, 0.438], ["Al", 0.897, 0.5819, 0.4585], ["Mg", 0.0011, 0.3519, 0.6496], ["O", 0.9877, 0.0774, 0.7471], ["Al", 0.5577, 0.9155, 0.7979], ["Mg", 0.3216, 0.9442, 0.3204], ["O", 0.2984, 0.6993, 0.4037], ["O", 0.7105, 0.99, 0.7581], ["O", 0.3007, 0.9361, 0.6659], ["Mg", 0.3757, 0.3378, 0.4912], ["Al", 0.1001, 0.6385, 0.5467], ["O", 0.2208, 0.2572, 0.8054], ["Al", 0.3986, 0.8621, 0.6847], ["O", 0.9927, 0.5264, 0.4172], ["Al", 0.845, 0.5808, 0.6613], ["O", 0.008, 0.9856, 0.545], ["Al", 0.3546, 0.6563, 0.6068], ["O", 0.5465, 0.3599, 0.531], ["Al", 0.509, 0.628, 0.7863], ["Mg", 0.3691, 0.9164, 0.5141], ["O", 0.4496, 0.4986, 0.443], ["O", 0.0041, 0.7301, 0.6891], ["O", 0.7508, 0.2747, 0.47], ["O", 0.9005, 0.1394, 0.4595], ["Mg", 0.5955, 0.8195, 0.5156], ["O", 0.6549, 0.0302, 0.3911], ["Mg", 0.1345, 0.3505, 0.3175], ["O", 0.9303, 0.8741, 0.2905], ["Mg", 0.6024, 0.5375, 0.5681], ["O", 0.4641, 0.577, 0.615], ["O", 0.7414, 0.9476, 0.5633], ["Al", 0.5135, 0.6081, 0.2898], ["O", 0.7872, 0.2942, 0.7698], ["Mg", 0.2078, 0.594, 0.7376], ["Al", 0.3881, 0.0152, 0.7784], ["O", 0.1608, 0.4449, 0.4882], ["O", 0.6556, 0.5826, 0.2867], ["Mg", 0.6356, 0.253, 0.8194], ["O", 0.2613, 0.3171, 0.5493], ["O", 0.512, 0.6969, 0.2313], ["O", 0.3265, 0.9449, 0.4256], ["O", 0.1234, 0.014, 0.6485], ["O", 0.0762, 0.6303, 0.7766], ["O", 0.0858, 0.7651, 0.584], ["Mg", 0.6421, 0.7055, 0.6626], ["O", 0.5736, 0.7709, 0.4419], ["O", 0.2606, 0.3846, 0.8916], ["O", 0.8434, 0.2963, 0.3441], ["Al", 0.0269, 0.1261, 0.4153], ["O", 0.9145, 0.7867, 0.7843], ["O", 0.833, 0.1843, 0.6779], ["O", 0.3509, 0.4788, 0.3176], ["Mg", 0.943, 0.4493, 0.8088], ["O", 0.8675, 0.5779, 0.3329], ["O", 0.1077, 0.523, 0.3153], ["O", 0.4081, 0.8713, 0.7532], ["Al", 0.1365, 0.375, 0.5525], ["Al", 0.7062, 0.1315, 0.3313], ["O", 0.3116, 0.6837, 0.6707], ["O", 0.978, 0.6394, 0.2312], ["Mg", 0.1009, 0.9132, 0.4995], ["O", 0.4673, 0.177, 0.7435], ["Mg", 0.3225, 0.3669, 0.631], ["O", 0.1571, 0.2863, 0.389], ["Mg", 0.7465, 0.5916, 0.7819], ["Al", 0.4786, 0.2301, 0.3128], ["O", 0.6416, 0.6907, 0.7375], ["O", 0.5686, 0.9872, 0.4904], ["Mg", 0.603, 0.999, 0.5838], ["O", 0.8021, 0.9086, 0.6693], ["Al", 0.0554, 0.7715, 0.7593], ["Mg", 0.958, 0.8177, 0.3692], ["O", 0.0905, 0.3835, 0.7229], ["O", 0.043, 0.082, 0.869], ["Al", 0.473, 0.2013, 0.5691], ["Mg", 0.3181, 0.5692, 0.4475], ["Mg", 0.7471, 0.3091, 0.6977], ["O", 0.3951, 0.2421, 0.2546], ["O", 0.1347, 0.8009, 0.3532], ["O", 0.7209, 0.5207, 0.4428], ["O", 0.5551, 0.3743, 0.3539], ["O", 0.3329, 0.5379, 0.7689], ["O", 0.3295, 0.3226, 0.7058], ["O", 0.7173, 0.4809, 0.7121], ["O", 0.8699, 0.4413, 0.6377], ["O", 0.5356, 0.7497, 0.3296], ["Al", 0.9068, 0.0189, 0.3013], ["Mg", 0.5409, 0.8669, 0.2702], ["Al", 0.1688, 0.7526, 0.4191], ["Al", 0.109, 0.265, 0.856], ["O", 0.6799, 0.6891, 0.5171], ["O", 0.546, 0.7691, 0.8262], ["Mg", 0.3171, 0.1245, 0.6846], ["O", 0.4092, 0.2379, 0.4371], ["O", 0.4338, 0.8009, 0.5637], ["O", 0.9948, 0.3116, 0.8323], ["O", 0.9045, 0.9968, 0.372], ["Mg", 0.8174, 0.8789, 0.7504], ["O", 0.0613, 0.1685, 0.2815], ["Al", 0.9497, 0.4775, 0.3493], ["Al", 0.723, 0.0075, 0.6886], ["Mg", 0.1885, 0.1206, 0.5805], ["O", 0.521, 0.0418, 0.8255], ["Mg", 0.316, 0.6476, 0.3323], ["Mg", 0.8514, 0.6848, 0.2649], ["Mg", 0.3699, 0.3667, 0.3803], ["Al", 0.2869, 0.0789, 0.4119], ["Al", 0.1263, 0.8561, 0.6428], ["Mg", 0.1355, 0.7115, 0.2797], ["Mg", 0.8306, 0.8273, 0.5719], ["Mg", 0.0022, 0.0857, 0.67], ["Al", 0.7003, 0.545, 0.3513], ["H", 0.2667, 0.9489, 0.2223], ["H", 0.0012, 0.6558, 0.1945], ["H", 0.4399, 0.292, 0.2232], ["H", 0.5038, 0.6672, 0.1953], ["H", 0.9794, 0.0271, 0.8963], ["H", 0.4576, 0.1774, 0.8917], ["H", 0.7751, 0.501, 0.8717], ["H", 0.2635, 0.4456, 0.9192]]}, "structure_after_r2scan": {"lattice_angstrom": [[11.0, 0.0, 0.0], [-5.5, 9.526, 0.0], [0.0, 0.0, 25.453]], "sites_fractional": [["Mo", 0.2739, 0.728, 0.0573], ["S", 0.94, 0.3935, 0.9961], ["S", 0.9397, 0.3943, 0.1193], ["Mo", 0.4403, 0.0606, 0.0573], ["S", 0.1068, 0.727, 0.9957], ["S", 0.1078, 0.728, 0.1181], ["Mo", 0.2731, 0.2273, 0.0575], ["S", 0.9402, 0.8944, 0.9958], ["S", 0.9401, 0.8924, 0.1188], ["Mo", 0.4401, 0.5601, 0.0573], ["S", 0.1047, 0.2259, 0.997], ["S", 0.1064, 0.2267, 0.1194], ["Mo", 0.6067, 0.8943, 0.0571], ["S", 0.2727, 0.5606, 0.9968], ["S", 0.2735, 0.5609, 0.1188], ["Mo", 0.6066, 0.3935, 0.0573], ["S", 0.2739, 0.0614, 0.9958], ["S", 0.2731, 0.0603, 0.1185], ["Mo", 0.774, 0.7267, 0.0567], ["S", 0.4401, 0.3935, 0.996], ["S", 0.4403, 0.3939, 0.1189], ["Mo", 0.9393, 0.0597, 0.058], ["S", 0.6065, 0.727, 0.9956], ["S", 0.6086, 0.7278, 0.1174], ["Mo", 0.7735, 0.2273, 0.0577], ["S", 0.4403, 0.8944, 0.9957], ["S", 0.4403, 0.8941, 0.1189], ["Mo", 0.9404, 0.5605, 0.0574], ["S", 0.6072, 0.227, 0.996], ["S", 0.6065, 0.2272, 0.1189], ["Mo", 0.107, 0.894, 0.0569], ["S", 0.7735, 0.5594, 0.9956], ["S", 0.7733, 0.5603, 0.1185], ["Mo", 0.1058, 0.3934, 0.0579], ["S", 0.7738, 0.0609, 0.9961], ["S", 0.7726, 0.0601, 0.1191], ["O", 0.4274, 0.2684, 0.6274], ["Mg", 0.8751, 0.0601, 0.5316], ["Mg", 0.4978, 0.3801, 0.7286], ["Mg", 0.9287, 0.3287, 0.4734], ["Mg", 0.1747, 0.0829, 0.2697], ["O", 0.9645, 0.7179, 0.4368], ["O", 0.1928, 0.9244, 0.2466], ["O", 0.1587, 0.7354, 0.4939], ["Al", 0.21, 0.3584, 0.7495], ["O", 0.1907, 0.9515, 0.775], ["Mg", 0.6678, 0.8315, 0.3736], ["O", 0.5496, 0.9229, 0.6568], ["Mg", 0.0834, 0.0451, 0.7985], ["O", 0.712, 0.9827, 0.2849], ["O", 0.5286, 0.4901, 0.7996], ["Mg", 0.4434, 0.8381, 0.4199], ["Mg", 0.7876, 0.3273, 0.5699], ["Al", 0.6023, 0.6128, 0.4452], ["Mg", 0.889, 0.2074, 0.7644], ["O", 0.3113, 0.0474, 0.545], ["O", 0.7087, 0.6759, 0.3828], ["Mg", 0.5683, 0.2914, 0.4559], ["O", 0.3112, 0.7665, 0.2808], ["O", 0.8979, 0.4981, 0.5195], ["O", 0.7736, 0.4798, 0.8386], ["O", 0.5172, 0.0829, 0.3037], ["Al", 0.6855, 0.078, 0.4486], ["O", 0.4782, 0.2585, 0.8695], ["O", 0.9106, 0.2487, 0.5517], ["O", 0.142, 0.5283, 0.582], ["O", 0.2837, 0.0907, 0.3389], ["O", 0.6025, 0.1655, 0.5829], ["O", 0.7348, 0.6414, 0.6195], ["Mg", 0.3896, 0.3625, 0.8487], ["O", 0.0909, 0.2827, 0.6288], ["O", 0.0836, 0.0014, 0.4274], ["Al", 0.8629, 0.5387, 0.4542], ["Mg", 0.9871, 0.3664, 0.6585], ["O", 0.98, 0.0872, 0.7475], ["Al", 0.5433, 0.9173, 0.797], ["Mg", 0.2925, 0.9151, 0.3135], ["O", 0.2636, 0.6609, 0.4044], ["O", 0.6986, 0.9961, 0.7587], ["O", 0.2847, 0.9331, 0.6651], ["Mg", 0.3474, 0.3214, 0.4926], ["Al", 0.0661, 0.6227, 0.5476], ["O", 0.2094, 0.2625, 0.8075], ["Al", 0.3816, 0.8551, 0.6821], ["O", 0.9619, 0.4803, 0.4165], ["Al", 0.8285, 0.5842, 0.6615], ["O", 0.9776, 0.9523, 0.5355], ["Al", 0.3201, 0.6379, 0.6057], ["O", 0.5215, 0.342, 0.5279], ["Al", 0.4984, 0.6329, 0.7829], ["Mg", 0.3423, 0.8992, 0.5141], ["O", 0.4166, 0.4742, 0.4388], ["O", 0.9863, 0.7364, 0.6904], ["O", 0.7175, 0.2456, 0.4616], ["O", 0.8665, 0.1073, 0.456], ["Mg", 0.5581, 0.7838, 0.515], ["O", 0.6201, 0.997, 0.3862], ["Mg", 0.1039, 0.3193, 0.3155], ["O", 0.8961, 0.8399, 0.2883], ["Mg", 0.5714, 0.5107, 0.5721], ["O", 0.4325, 0.5621, 0.6118], ["O", 0.7085, 0.9074, 0.5627], ["Al", 0.4873, 0.575, 0.2916], ["O", 0.7743, 0.299, 0.7729], ["Mg", 0.1959, 0.5991, 0.7406], ["Al", 0.3761, 0.0176, 0.7753], ["O", 0.1253, 0.4015, 0.4916], ["O", 0.624, 0.5417, 0.2885], ["Mg", 0.6213, 0.2565, 0.8206], ["O", 0.2255, 0.2778, 0.5523], ["O", 0.481, 0.655, 0.2302], ["O", 0.297, 0.9161, 0.4238], ["O", 0.1159, 0.0205, 0.6428], ["O", 0.0634, 0.637, 0.7783], ["O", 0.0514, 0.7472, 0.5868], ["Mg", 0.6302, 0.727, 0.6574], ["O", 0.5643, 0.7567, 0.4402], ["O", 0.254, 0.3831, 0.8963], ["O", 0.8253, 0.2551, 0.3373], ["Al", 0.9948, 0.1002, 0.4119], ["O", 0.901, 0.7928, 0.7854], ["O", 0.8118, 0.1926, 0.6801], ["O", 0.3216, 0.4455, 0.3172], ["Mg", 0.932, 0.4535, 0.8103], ["O", 0.8373, 0.5322, 0.33], ["O", 0.0797, 0.4908, 0.314], ["O", 0.3957, 0.8723, 0.751], ["Al", 0.1011, 0.3453, 0.5583], ["Al", 0.6777, 0.0957, 0.3264], ["O", 0.2843, 0.6756, 0.6698], ["O", 0.9649, 0.6449, 0.2255], ["Mg", 0.0546, 0.8663, 0.4891], ["O", 0.4598, 0.181, 0.7412], ["Mg", 0.2996, 0.3507, 0.6295], ["O", 0.1298, 0.2698, 0.3906], ["Mg", 0.7352, 0.5942, 0.7816], ["Al", 0.4583, 0.2029, 0.3104], ["O", 0.6272, 0.6989, 0.7331], ["O", 0.5398, 0.9597, 0.4883], ["Mg", 0.5805, 0.9788, 0.5808], ["O", 0.7986, 0.9247, 0.6701], ["Al", 0.0414, 0.7768, 0.76], ["Mg", 0.9358, 0.8026, 0.3678], ["O", 0.0701, 0.387, 0.73], ["O", 0.0333, 0.0867, 0.8714], ["Al", 0.4643, 0.1964, 0.572], ["Mg", 0.2373, 0.4831, 0.4333], ["Mg", 0.7237, 0.3095, 0.7012], ["O", 0.3818, 0.2259, 0.2519], ["O", 0.1101, 0.7732, 0.3495], ["O", 0.6897, 0.4857, 0.4345], ["O", 0.5293, 0.3369, 0.3555], ["O", 0.3212, 0.5376, 0.7673], ["O", 0.3004, 0.3089, 0.7057], ["O", 0.7057, 0.4854, 0.7134], ["O", 0.854, 0.4433, 0.6395], ["O", 0.5038, 0.7187, 0.3283], ["Al", 0.879, 0.9888, 0.2963], ["Mg", 0.5096, 0.8307, 0.2671], ["Al", 0.1417, 0.7263, 0.4166], ["Al", 0.1002, 0.2703, 0.8583], ["O", 0.6477, 0.6511, 0.5145], ["O", 0.5311, 0.7698, 0.8251], ["Mg", 0.3109, 0.1269, 0.6813], ["O", 0.3648, 0.2069, 0.4378], ["O", 0.4024, 0.7849, 0.5639], ["O", 0.9829, 0.3167, 0.838], ["O", 0.8755, 0.9777, 0.3666], ["Mg", 0.8074, 0.8851, 0.7484], ["O", 0.0365, 0.1402, 0.278], ["Al", 0.9192, 0.4343, 0.3489], ["Al", 0.7102, 0.0146, 0.6887], ["Mg", 0.1585, 0.08, 0.5689], ["O", 0.5037, 0.0429, 0.8246], ["Mg", 0.2891, 0.6198, 0.3309], ["Mg", 0.8196, 0.6467, 0.2678], ["Mg", 0.3463, 0.3333, 0.3792], ["Al", 0.2569, 0.0483, 0.4083], ["Al", 0.109, 0.854, 0.6423], ["Mg", 0.1003, 0.6687, 0.2806], ["Mg", 0.8028, 0.7912, 0.5629], ["Mg", 0.9967, 0.095, 0.6694], ["Al", 0.6773, 0.5093, 0.3562], ["H", 0.2542, 0.938, 0.2176], ["H", 0.0161, 0.7392, 0.2114], ["H", 0.4276, 0.3135, 0.2334], ["H", 0.5166, 0.6404, 0.1979], ["H", 0.9525, 0.0271, 0.8923], ["H", 0.4334, 0.1698, 0.8874], ["H", 0.7671, 0.513, 0.8729], ["H", 0.2656, 0.4636, 0.9154]]}, "definitions": "The barrier for holes is the channel's valence edge less the insulator's, and that for electrons is the insulator's conduction edge less the channel's. By our own rule, the glass's valence edge passes over one filled level for every 20 anions, which in oxides usually puts it 0.2 to 0.7 eV under the highest, and with nitrogen can put it further. Its conduction edge passes over up to as many empty levels that are spread over fewer than ten atoms.", "run_times": ["r²SCAN and HSE06 on the channel in our DFT code, 2 runs (3 to 12 atoms): 8 to 30 s each on 16 vCPUs (AMD EPYC, Intel Xeon).", "melt, quench and vibrations of the glass with PET-MAD, 6 runs (132 atoms): 1,480 to 3,333 s each on 4 vCPUs (AMD EPYC, Intel Xeon).", "r²SCAN relaxation of the glass in our DFT code, 6 runs (132 atoms): 103 to 296 s each on 16 vCPUs (AMD EPYC).", "levels of the glass in our DFT code, once with HSE06 and twice with dielectric-dependent PBE0, 6 runs (132 atoms): 271 to 443 s each on 16 vCPUs (AMD EPYC).", "melt and quench of the film with PET-MAD, 16 runs (155 atoms): 2,309 to 3,369 s each on 4 vCPUs (AMD EPYC).", "relaxation of the sheet on the film with PET-MAD and D3, 16 runs (191 atoms): 580 to 854 s each on 4 vCPUs (AMD EPYC).", "r²SCAN+rVV10 relaxation of the stack in our DFT code, 16 runs (191 atoms): 63 to 221 s each on 16 vCPUs (AMD EPYC, Intel Xeon)."]}